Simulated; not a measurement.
{"formula": "TlMnScSe3", "space_group": "Cmcm", "property": "electric field gradients and quadrupole couplings", "method": {"name": "r²SCAN+rVV10", "program": "dft", "known_error": "In our tests on 74 crystals, none a known magnet or with a U, 83 quadrupole couplings lay typically 10% from the measured ones, but small ones can be far off, and in four salts with nearly degenerate d orbitals Fe's Mössbauer splittings were mostly 1.6 to 3 times too large."}, "notes": ["The gradients are for atoms at rest. Vzz is the tensor's principal value of largest size. A coupling is the size of eQVzz/h, for the isotope's tabulated quadrupole moment Q (Stone, IAEA, INDC(NDS)-0833, 2021). A site's number counts its element's sites in the structure's order.", "Spin–orbit coupling is left out, which can move the gradients at and beside Tl. In our tests it moved some heavy elements' by next to nothing, and Bi's in Bi₂Se₃ by over half.", "We haven't compared a gradient at Tl with measurement, so the known error doesn't cover it.", "The gradients are those of the magnetic state, whose order, uneven filling of the orbitals or slight distortion can give a site a gradient or an asymmetry that the structure's symmetry forbids. Where it makes a site's atoms differ, the largest is given. An NQR line leaves out the hyperfine field of that order, which would split it.", "The remaining notes are on the crystal's structure and ground state.", "Without a U, the gap in r²SCAN+rVV10 of a compound with moments on an open d shell can be several times too narrow.", "r²SCAN+rVV10 can choose the wrong magnetic order, or give one to a crystal that really has none."], "caution": "Some of these results are doubtful; see the notes after them.", "values": {"sites": {"Tl": {"Vzz_1e21_V_per_m2": -3.24, "asymmetry": 0.47}, "Mn": {"Vzz_1e21_V_per_m2": -3.42, "asymmetry": 0.01, "isotope": "55Mn", "quadrupole_coupling_size_MHz": 27.3, "highest_NQR_line_MHz": 8.18}, "Sc": {"Vzz_1e21_V_per_m2": 1.9, "asymmetry": 0.12, "Vzz_axis": "towards a neighbouring Se", "isotope": "45Sc", "quadrupole_coupling_size_MHz": 10.1, "highest_NQR_line_MHz": 2.16}, "Se1": {"Vzz_1e21_V_per_m2": 1.0, "asymmetry": 0.86}, "Se2": {"Vzz_1e21_V_per_m2": 3.9, "asymmetry": 0.03}}}, "structure": {"cell": {"a": 3.945, "b": 14.312, "c": 10.529}, "sites": [["Tl", "4c", 0, 0.2554, 0.25], ["Mn", "4c", 0, 0.5472, 0.25], ["Sc", "4a", 0, 0, 0], ["Se", "4c", 0, 0.9397, 0.25], ["Se", "8f", 0, 0.3718, 0.5446]], "relaxed_in": "r²SCAN+rVV10", "starting_structure": "a calculated one from the Alexandria database"}, "ground_state": {"method": "r²SCAN+rVV10", "program": "dft", "energy_above_hull_meV_per_atom": 30, "magnetic_order": "antiferromagnetic"}, "notes_on_the_results": {"notes": ["Among the atoms of Sc, Vzz lies along 2 different directions.", "Where the asymmetry is near 1, Vzz's sign and axis say little."]}, "run_times": {"this_property": ["r²SCAN+rVV10 single point with electric field gradients (24 atoms, 72 k-points, spin-polarised): 29 s on 16 vCPUs (AMD EPYC)."]}}